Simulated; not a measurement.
{"subject": "AlN with Ge on 1.39% of the Al sites (6.7×10²⁰ cm⁻³)", "series": ["Dopants on 1.39% of the Al sites of AlN (6.7×10²⁰ cm⁻³)", "Ge on Al in AlN"], "host": {"name": "AlN", "space_group": "P6_3mc", "conventional_vectors_ang": {"a": [3.107, 0.0, 0.0], "b": [-1.554, 2.691, 0.0], "c": [0.0, 0.0, 4.979]}, "about": "Its lattice was relaxed beforehand in our DFT code, with r²SCAN.", "conduction_edge_at": "Γ", "valence_edge_at": "Γ"}, "cell": {"about": "One neutral dopant in a periodic cell with the undoped lattice, so the dopants form an ordered array, all of them substitutional, with no pairs, clusters or compensating defects. It doesn't show whether so much can be dissolved, or how much of it would be active in a real sample. In particular, one neutral dopant can't form a negative DX centre by taking another's electron.", "formula": "Al71N72Ge", "nearest_dopants_apart_ang": 10.8, "vectors_ang": [[9.321, -5.382, 0.0], [0.0, -10.763, 0.0], [0.0, 0.0, -14.937]]}, "structure": {"method": "r²SCAN in VASP 6.6.1 (our patched build), on a k-mesh of 3×3×3, through Γ, with our own optimiser. PBEsol first relaxed 6 starts with no symmetry in a cell of 72 atoms: the dopant on its site, with its neighbours moved out or in, with a bond broken in either of two ways, and shaken. r²SCAN then relaxed the lowest few there, each with the symmetry that it nearly had, and the best once more with no symmetry and a bond stretched. The lowest, and up to three others that might be lower at this concentration, were then relaxed in this cell. A form with less symmetry is taken only if it's lower by about 0.03 eV. In r²SCAN, a dopant whose valence differs from the replaced atom's began with a moment, and unless one is given lost it, or was lower without it. A hybrid's own relaxation, which wasn't run, might trap a carrier that this leaves free.", "site": "Al site, beside 4 N", "point_group": "3m", "keeps_the_site's_symmetry": true, "dopant's_move_ang": 0.03, "bonds_ang": ["N 2.000", "N 2.000", "N 2.000", "N 2.128"], "moment_bohr_magnetons": 1.0, "the_replaced_atom's_bonds_ang": ["N 1.888", "N 1.888", "N 1.888", "N 1.900"], "atoms_near_the_dopant_ang": ["Ge 0.000 0.000 0.000", "N 1.628 -0.940 -0.684", "N -1.628 -0.940 -0.684", "N 0.000 1.880 -0.684", "N 0.000 0.000 2.128", "Al 1.575 -0.909 2.518", "Al -1.575 -0.909 2.518", "Al 0.000 1.819 2.518", "N 0.000 0.000 -3.120", "Al 1.564 -2.707 -0.032", "Al 1.563 2.708 -0.032", "Al 3.127 -0.001 -0.032", "Al -3.126 -0.001 -0.032", "Al -1.564 -2.707 -0.032", "Al -1.563 2.708 -0.032", "Al 1.566 -0.904 -2.568", "Al -1.566 -0.904 -2.568", "Al 0.000 1.809 -2.568", "N 1.556 -2.685 1.870", "N 1.547 2.691 1.870", "N 3.104 -0.005 1.870", "N -3.104 -0.005 1.870", "N -1.557 -2.685 1.870", "N -1.547 2.691 1.870", "N 3.103 1.791 -0.624", "N -3.103 1.791 -0.624", "N 0.000 -3.583 -0.624"]}, "lattice_strain": {"method": "r²SCAN in VASP 6.6.1 (our patched build): the doped cell's stress, less the undoped cell's and corrected for the plane waves' cutoff and the forces left on its atoms, over the host's stiffness. This is the strain that would free the cell, to first order, averaged over the dopant's orientations. It includes the free carriers' own effect. The bands below are at the undoped lattice, and the gap's further change is the undoped host's under this strain, in r²SCAN.", "known_error": "Against measured lattices, for 17 dopants in Si, Ge, diamond, GaAs, GaSb and two oxides, the median error in the strain over the dopants' density was 0.25 Å³, or 9%, with every sign right, which passed our check. In those oxides, Nb's in SrTiO₃ was 1% too large, and Sn's in In₂O₃ 37% too small. It has no layered host.", "mean_linear_strain_percent": 0.139, "by_axis_percent": {"across c": 0.076, "along c": 0.266}, "linear_strain_over_the_dopants'_density_ang3": 2.09, "gap's_further_change_eV": -0.028}, "bands": {"method": "Each method is a self-consistent run in VASP 6.6.1 (our patched build) on the structure above, with a Gaussian smearing of 0.08 eV and no spin–orbit coupling. Our own script unfolds its orbitals by projecting them on the host's Bloch states. A doped cell's band edge is where most of the weight of the host's edge state has gone, so the dopant's own states may lie in the gap beyond it. Where the dopant splits degenerate states, an edge or valley is the mean of those that fold onto one k-point of the cell. Changes are from the same cell with no dopant, and an edge's own shift is against the mean potential at the cores of the host's atoms beyond the dopant's neighbours. A share on an atom is that of the weight within all the atoms' spheres. Carriers count as free where over half of their orbital (or 35%, if that gives a whole number of them) lies on the host's few states nearest the edge, or nearly all on its nearest dozen, and the edge itself holds some. Two filled orbitals that share one such state evenly count as one. The plane waves reach 430 eV, with the PAW files Al_GW, Ge_d_GW and N_GW. Levels are from the doped cell's valence edge, and their ranges are over the k-points that were run. The dopant's own are the states with over a quarter of their weight on it, within the energies that were looked at. For these levels, an edge that isn't well defined is taken as the undoped cell's, aligned by the potential at the cores, or, in a cell with no free carriers or partly filled band, as its lowest empty level, if that is higher.", "known_error": "Which of a dopant's carriers are bound, and its own levels, weren't checked against measurements, and one dopant in a cell can't be a mixture of charge states. Mo on 6.25% of In₂O₃'s In sites has no free electrons here in HSE06, though measured Mo-doped films have 2 to 5×10²⁰ cm⁻³. In our tests on F in ZnO and Al in Si, a cutoff of 620 eV with finer grids moved the meta-GGAs' change of gap, Fermi level and mass by at most 1%. For Al in 54 atoms of Si, a finer k-mesh moved HSE06's by 3%, 1% and under 1%. The array's shape matters. For 147 dopants in two shapes of cell, scaled to one concentration, r²SCAN's change of gap differed by a median of 0.012 eV (28% of it), and for one in ten by over 0.04 eV, or more than its own size.", "r²SCAN, a meta-GGA": {"k_mesh": "3×3×3, through Γ", "spin": "It was started with a moment, and the array's moments are all parallel. An edge's level is the two spins' mean.", "outcome": "It gives no free carriers.", "moment_bohr_magnetons": {"cell": 1.0, "in_the_dopant's_sphere": 0.25, "in_its_neighbours'": 0.45}, "undoped_gap_eV": 4.882, "conduction_edge": {"note": "It isn't well defined, since the dopant spreads its weight over levels that lie well apart.", "split_in_the_minority_spin_between": [{"shift_eV": -0.434, "weight_percent": 42}, {"shift_eV": 0.202, "weight_percent": 56}]}, "valence_edge": {"shift_eV": -0.006, "weight_kept_percent": 98, "on_the_dopant_percent": 0.3, "minority_spin_over_majority_eV": 0.017}, "gap_between_the_cell's_filled_and_empty_bands_at_the_k_points_run_eV": 0.551, "impurity_bands_in_the_gap": [{"spin": "majority", "mean_eV": 3.87, "range_eV": [3.76, 3.9], "filled_percent": 100, "on_the_dopant_percent": 34, "on_its_neighbours_percent": 50, "can_hold_electrons": 1}, {"spin": "minority", "mean_eV": 4.67, "range_eV": [4.45, 4.73], "filled_percent": 0, "on_the_dopant_percent": 33, "on_its_neighbours_percent": 45, "can_hold_electrons": 1}], "dopant's_own_levels": [{"shell": "s", "lies": "in the gap", "spin": "majority", "mean_eV": 3.87, "range_eV": [3.76, 3.9], "filled_percent": 100, "on_the_dopant_percent": 34}, {"shell": "s", "lies": "in the gap", "spin": "minority", "mean_eV": 4.67, "range_eV": [4.45, 4.73], "filled_percent": 0, "on_the_dopant_percent": 33}, {"shell": "p", "lies": "in the conduction band", "spin": "majority", "mean_eV": 5.67, "range_eV": [5.6, 5.73], "filled_percent": 0, "on_the_dopant_percent": 28}], "energies_looked_at_eV": [-1.2, 7.6]}, "TASK, a meta-GGA made for band gaps": {"k_mesh": "3×3×3, through Γ", "spin": "It was started with a moment, and the array's moments are all parallel. An edge's level is the two spins' mean.", "outcome": "It gives no free carriers.", "moment_bohr_magnetons": {"cell": 1.0, "in_the_dopant's_sphere": 0.32, "in_its_neighbours'": 0.44}, "undoped_gap_eV": 5.874, "conduction_edge": {"note": "It isn't well defined, since the dopant spreads its weight over levels that lie well apart.", "split_in_the_minority_spin_between": [{"shift_eV": -0.736, "weight_percent": 26}, {"shift_eV": 0.16, "weight_percent": 70}]}, "valence_edge": {"shift_eV": -0.004, "weight_kept_percent": 98, "on_the_dopant_percent": 0.3, "minority_spin_over_majority_eV": 0.022}, "gap_between_the_cell's_filled_and_empty_bands_at_the_k_points_run_eV": 0.861, "conduction_band_at_the_level_that_one_electron_for_each_dopant_would_reach": {"slope_over_the_undoped_band's": 0.89, "at_each_pair_of_k_points": [0.93, 0.89, 0.88, 0.89], "with_only_the_seven_nearest_put_down_to_the_array": 0.87, "with_the_array's_own_slowing": 0.82, "weight_kept_percent": 79, "on_the_dopant_percent": 6.1, "mostly_in_its_shell": "p", "on_the_replaced_atom_when_undoped_percent": 0.6}, "impurity_bands_in_the_gap": [{"spin": "majority", "mean_eV": 4.25, "range_eV": [4.18, 4.28], "filled_percent": 100, "on_the_dopant_percent": 36, "on_its_neighbours_percent": 51, "can_hold_electrons": 1}, {"spin": "minority", "mean_eV": 5.29, "range_eV": [5.14, 5.34], "filled_percent": 0, "on_the_dopant_percent": 36, "on_its_neighbours_percent": 47, "can_hold_electrons": 1}], "dopant's_own_levels": [{"shell": "s", "lies": "in the gap", "spin": "majority", "mean_eV": 4.25, "range_eV": [4.18, 4.28], "filled_percent": 100, "on_the_dopant_percent": 36}, {"shell": "s", "lies": "in the gap", "spin": "minority", "mean_eV": 5.29, "range_eV": [5.14, 5.34], "filled_percent": 0, "on_the_dopant_percent": 36}, {"shell": "p", "lies": "in the conduction band", "spin": "majority", "mean_eV": 6.38, "range_eV": [6.18, 6.46], "filled_percent": 0, "on_the_dopant_percent": 33}], "energies_looked_at_eV": [-1.1, 8.6]}, "LAK, a meta-GGA made for gaps and bonding": {"k_mesh": "3×3×3, through Γ", "spin": "It was started with a moment, and the array's moments are all parallel. An edge's level is the two spins' mean.", "outcome": "It gives no free carriers.", "moment_bohr_magnetons": {"cell": 1.0, "in_the_dopant's_sphere": 0.29, "in_its_neighbours'": 0.45}, "undoped_gap_eV": 5.366, "conduction_edge": {"note": "It isn't well defined, since the dopant spreads its weight over levels that lie well apart.", "split_in_the_minority_spin_between": [{"shift_eV": -0.437, "weight_percent": 42}, {"shift_eV": 0.203, "weight_percent": 55}]}, "valence_edge": {"shift_eV": -0.003, "weight_kept_percent": 98, "on_the_dopant_percent": 0.4, "minority_spin_over_majority_eV": 0.018}, "gap_between_the_cell's_filled_and_empty_bands_at_the_k_points_run_eV": 0.888, "impurity_bands_in_the_gap": [{"spin": "majority", "mean_eV": 4.01, "range_eV": [3.93, 4.04], "filled_percent": 100, "on_the_dopant_percent": 35, "on_its_neighbours_percent": 51, "can_hold_electrons": 1}, {"spin": "minority", "mean_eV": 5.14, "range_eV": [4.93, 5.21], "filled_percent": 0, "on_the_dopant_percent": 34, "on_its_neighbours_percent": 45, "can_hold_electrons": 1}], "dopant's_own_levels": [{"shell": "s", "lies": "in the gap", "spin": "majority", "mean_eV": 4.01, "range_eV": [3.93, 4.04], "filled_percent": 100, "on_the_dopant_percent": 35}, {"shell": "s", "lies": "in the gap", "spin": "minority", "mean_eV": 5.14, "range_eV": [4.93, 5.21], "filled_percent": 0, "on_the_dopant_percent": 34}, {"shell": "p", "lies": "in the conduction band", "spin": "majority", "mean_eV": 6.03, "range_eV": [5.89, 6.09], "filled_percent": 0, "on_the_dopant_percent": 31}], "energies_looked_at_eV": [-1.2, 8.0]}, "no_result": {"HSE06": "It wasn't run in this cell."}, "agreement": "The methods agree on the number of free carriers."}, "run_times": ["PBEsol relaxation of a doped cell in VASP, 6 runs (72 atoms): 102 to 231 s each on 8 vCPUs (AMD EPYC, Intel Xeon).", "r²SCAN relaxation of a doped cell in VASP, 3 runs (72 to 144 atoms): 960 to 4,234 s each on 32 vCPUs (AMD EPYC, Intel Xeon).", "r²SCAN bands of the doped cell in VASP (144 atoms): 2,267 s on 32 vCPUs (AMD EPYC).", "r²SCAN bands of the undoped cell in VASP (144 atoms): 702 s on 32 vCPUs (AMD EPYC).", "TASK bands of the doped cell in VASP (144 atoms): 1,891 s on 32 vCPUs (AMD EPYC).", "TASK bands of the undoped cell in VASP (144 atoms): 846 s on 32 vCPUs (Intel Xeon).", "LAK bands of the doped cell in VASP (144 atoms): 2,005 s on 32 vCPUs (Intel Xeon).", "LAK bands of the undoped cell in VASP (144 atoms): 927 s on 32 vCPUs (AMD EPYC).", "r²SCAN stress of the doped cell in VASP (144 atoms): 2,017 s on 32 vCPUs (AMD EPYC).", "r²SCAN stress of the undoped cell in VASP (144 atoms): 2,342 s on 32 vCPUs (AMD EPYC)."]}